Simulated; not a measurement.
{"formula": "GaN", "space_group": "P6_3mc", "property": "point defect", "of": {"defect": "interstitial Cl"}, "method": {"name": "HSE06 supercell at one k-point, with the atoms relaxed from where r²SCAN left them after a search in PBEsol, and corrected for its size, with r²SCAN's changes of energy in a larger supercell of 140 atoms", "program": "VASP 6.6.1, with our DFT code for the band gap and the permittivities, and pydefect 0.10.1 for the correction", "known_error": "This sort of defect wasn't checked systematically, but donors' levels deeper than 0.1 eV were 0.3 eV from measured ones on average, and anion vacancies' 0.5 eV; those tests had no larger supercell and no relaxation in the hybrid. This method failed a later check on impurities of many sorts, though it would have passed without the cases in Ge. It missed 11 of 52 measured levels, and we allowed at most a fifth. With each missed one put at a band edge, it was off by 17% of the gap on average, and a guess of mid-gap by 24%. That leaves out 54 more, which it hadn't settled or hadn't been run for. Of the 33 in hosts other than Ge it missed 2, and was off by 9%, against that guess's 24%."}, "notes": ["Charges from +1 to −1 were calculated, in a supercell of 72 atoms whose images lie 9.5 Å apart. There, at one mean-value k-point, away from Γ, VASP relaxed eleven defect structures with PBEsol, and then, with r²SCAN, the best at each charge that the defect held. A relaxation stops, often at its first step in the second functional, once it is predicted to gain under 4 meV more in the first or 8 meV in the second, and that gain is counted. One that runs out of steps may have up to 50 meV left. The size correction (after Kumagai and Oba) uses a static permittivity of 9.6 to 10.6 by axis.", "Only its likeliest places were calculated, so a lower one may have been missed. Only the nearest neighbours are listed, so longer bonds may be left out.", "The remaining notes are on the crystal's structure and ground state.", "The gap in r²SCAN is typically 20 to 30% too narrow, by our tests."], "caution": "Some of these results are doubtful; see the notes after them.", "structure": {"cell": {"a": 3.183, "c": 5.183}, "sites": [["Ga", "2b", "1/3", "2/3", 0], ["N", "2b", "1/3", "2/3", 0.3768]], "relaxed_in": "r²SCAN", "starting_structure": "a calculated one from the Materials Project"}, "values": {"host_band_gap_eV": 3.2, "stable_charges": [1, 0], "further_charges_may_be_stable": true, "transition_levels": [{"charges": "+1/0", "above_valence_band_eV": null, "below_conduction_band_eV": null}]}, "ground_state": {"method": "r²SCAN", "program": "our DFT code", "energy_above_hull_meV_per_atom": 0, "magnetic_order": "none"}, "notes_on_the_results": {"notes": ["VASP then relaxed the perfect cell and four of the defect's structures in HSE06, on the same lattice. The perfect cell's atoms hardly moved. The valence-band top is the perfect cell's highest level, moved by r²SCAN's step from its k-point to the true top, and the gap of 3.2 eV is HSE06's by our DFT code.", "With r²SCAN, VASP also relaxed the states that are stable or nearly so in a larger supercell, of 140 atoms whose images lie 12.2 Å apart, and corrected them likewise. That changed their energies by −0.02 eV at +1 and +0.05 eV at 0. HSE06 wasn't run in that cell, and its energies at those charges are given the same changes.", "As the Fermi level rises through the gap, the defect's charge goes from +1 to 0. (+1/0) isn't settled: at a charge of 0, the study in r²SCAN, with self-interaction taken out, traps its electron, and the hybrid binds it less than that study does, and by under 0.6 eV if at all, starting from a structure from that study. It isn't known whether the defect can turn negative.", "Counting from the valence-band top, the study from r²SCAN's energies, in the same gap, has (+1/0) at 2.64 eV. That study's energy at a charge of 0 isn't plain r²SCAN's, whose self-interaction tends to spread a carrier. The trapped electron's energy is taken from its orbital, as calculated in the same structure without that carrier. Not all of that study's levels are settled.", "At a charge of +1, it has 1 N at 1.67 Å, and one Ga atom has moved 1.0 Å away from it.", "At a charge of −1 it can rearrange, but the best such structure that was found misses being stable by 0.80 eV where it comes nearest: it has 6 Ga at 2.17 to 2.50 Å and 6 N at 2.33 to 2.60 Å.", "The defect's own relaxation in HSE06 gained 0.03 eV at +1 and 0.02 eV at −1. With self-interaction taken out, the study in r²SCAN traps an electron 0.56 eV from the conduction-band bottom, at a charge of 0. Methods can differ by half an eV or more on such a carrier, even on one structure.", "These further numbers aren't settled. A state at a charge of 0 isn't counted, since a carrier is bound less than in r²SCAN with its self-interaction taken out. If it is counted, then by HSE06's own states, at +1, 0 and −1, (+1/0) lies 0.23 eV below the conduction-band bottom.", "No starting structure put a second electron into the first one's distortion, so a state with two may lie lower than any here, which would deepen its level or add one.", "HSE06 often makes so wide a gap too narrow, by a few tenths of an eV or, in the widest, by over 2 eV, so levels may lie further from one edge or both than is given, and one just inside the true gap may be missed.", "The functionals r²SCAN, HSE06 and DD-RSH-CAM agree that this defect can turn positive (a donor level), and that it is stable at a charge of +1 and 0. A level counts here however deep it is, and needn't dope the crystal. Further charges may be stable in each. No level has a value in two of them. These results aren't independent: each hybrid starts from r²SCAN's structures and spins and tries no other charge, and r²SCAN takes HSE06's band edges.", "Across a series of dopants between the atoms in this crystal, r²SCAN, HSE06 and DD-RSH-CAM mostly agree on the trend of the levels that all three give as values. Among 7 dopants, 11 pairs of those levels have the same charges and lie at least 5% of the gap apart in some functional, and all three put 10 of these pairs in the same order. That leaves out any level that one of them doesn't settle, on which they may agree less. On whether a dopant can turn positive, negative, both or neither anywhere in the gap, they agree for 10 of the 10 whose stable charges all three give."]}, "run_times": {"this_property": ["Our DFT code, r²SCAN single point (4 atoms, 245 k-points): 5 s on 4 vCPUs (AMD EPYC).", "Our DFT code, HSE06 single point (4 atoms, 245 k-points): 9 s on 16 vCPUs (AMD EPYC).", "Our DFT code, r²SCAN single point with band energies (4 atoms, 486 k-points, bands at 4 k-points): 3 s on 4 vCPUs (AMD EPYC).", "Our DFT code, r²SCAN DFPT Γ-point phonons, permittivity and Born charges with their ground state (4 atoms, 486 k-points, further k-points of its own for the field's response): 17 s on 4 vCPUs (AMD EPYC).", "pydefect, finite-size charge corrections, 18 runs: 2 to 10 s each on 4 vCPUs, summing to 61 s.", "Its runs, timed or not, include those on the perfect crystal, and the semilocal search for the defect's structures."]}}